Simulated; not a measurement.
{"formula": "La6Ir3Cu", "space_group": "P2_1/m", "property": "orbital make-up of the electronic states", "method": {"name": "r²SCAN, with Löwdin's projections of the states", "program": "our DFT code", "known_error": "In our tests on 61 crystals, our DFT code and VASP agreed within 0.05 eV on a centre and 1 point on a share nine times in ten, but another choice of orbitals often changes a share by 10 to 60% of itself, and typically moves a centre by 0.1 eV, or by 0.3 for an early metal's d and 0.7 for a metal's p."}, "notes": ["Our DFT code projects the states on free atoms' orbitals, made orthogonal by Löwdin's method, and our own script averages over energy, so counts and shares are approximate.", "A shell's centre is the mean energy of the middle 80% of its filled states, over all its element's atoms, and its marks are the means around their 10% and 90% points. Its count includes its share of the bonds, so a formally empty shell has one too.", "Energies are from the Fermi level, and states are counted down to −12 eV, or −17 for La 5d. A shell may have gaps between its marks, so its centre is a mean and needn't be a level. Weight in a distant band can pull a mark far out, and the centre too.", "Densities of states are of both spins, and are converged to about 5%, except beside narrow peaks and in dips. Those at the Fermi level are averaged over about 0.1 eV, so beside a steep edge they take in its tail.", "The rest of the states lies in shells that aren't named, such as most elements' outer s, or in no orbital, as between the atoms. Most metals' empty p shells aren't projected on, so their neighbours' counts and shares take in part of that weight.", "The d shell of La is wide enough to take in part of the neighbours' states, so its weight in the filled states and at the Fermi level can be too high.", "The f shell of La is empty in the free atom, so its count is mixed in from other states, and its weight in the filled states and at the Fermi level depends much on the projection.", "These states are calculated without spin–orbit coupling, which would split Ir 5d."], "structure": {"cell": {"a": 12.13, "b": 4.251, "c": 12.285, "beta": 110.34}, "sites": [["La", "2e", 0.0486, 0.25, 0.3864], ["La", "2e", 0.2372, 0.25, 0.7766], ["La", "2e", 0.4075, 0.25, 0.5684], ["La", "2e", 0.4421, 0.25, 0.1023], ["La", "2e", 0.74, 0.25, 0.7314], ["La", "2e", 0.9054, 0.25, 0.0569], ["Ir", "2e", -0.0029, 0.25, 0.7864], ["Ir", "2e", 0.4215, 0.25, 0.3385], ["Ir", "2e", 0.6696, 0.25, 0.0571], ["Cu", "2e", 0.8007, 0.25, 0.4386]], "relaxed_in": "r²SCAN", "starting_structure": "a calculated one from the Alexandria database"}, "values": {"filled_shells": {"La 5d": {"electrons_per_atom": 2.1, "centre_eV": -2.24, "lower_mark_eV": -3.6, "upper_mark_eV": -0.3}, "La 4f": {"electrons_per_atom": 0.2, "centre_eV": -2.28, "lower_mark_eV": -3.3, "upper_mark_eV": -0.3}, "Ir 5d": {"electrons_per_atom": 8.0, "centre_eV": -2.74, "lower_mark_eV": -3.4, "upper_mark_eV": -2.3}, "Cu 3d": {"electrons_per_atom": 9.7, "centre_eV": -2.97, "lower_mark_eV": -3.2, "upper_mark_eV": -2.7}}, "states_at_the_fermi_level_per_eV_per_atom": 0.62, "mean_states_per_eV_per_atom_in_ranges_from_the_fermi_level": {"−1.5 to 0 eV": 0.52, "−0.3 to 0 eV": 0.64, "0 to 0.3 eV": 0.78, "0 to 1.5 eV": 1.22}, "shares_at_the_fermi_level_percent": {"La 5d": 66, "La 4f": 6, "Ir 5d": 5, "Cu 3d": 1, "the rest": 22}, "states_at_the_fermi_level_per_eV_per_atom_of_its_element": {"La 5d": 0.67, "La 4f": 0.064, "Ir 5d": 0.1, "Cu 3d": 0.051}}, "ground_state": {"method": "r²SCAN", "program": "our DFT code", "energy_above_hull_meV_per_atom": 28, "magnetic_order": "none"}, "notes_on_the_results": {"notes": ["Within 1.5 eV of the Fermi level the density of states, per eV and atom and averaged over about 0.1 eV, is highest (1.53) at the upper end of that range. Within 1.5 eV of the Fermi level it is lowest (0.18) at the lower end of that range."]}, "run_times": {"this_property": ["Our DFT code, r²SCAN single point with density of states (20 atoms, 72 k-points, 576-point k-mesh for the density of states): 5.9 min on 16 vCPUs (Intel Xeon)."]}}